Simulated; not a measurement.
{"formula": "TiO2", "space_group": "I4_1/amd", "property": "relaxed structure and ground state", "method": {"name": "r²SCAN", "program": "dft", "in_general": "The crystal is relaxed with density functional theory in a plane-wave PAW code, using r²SCAN, a meta-GGA functional, with spin. DFT starts from a learned potential's guess (PET-MAD or PET-OMat) where that lies near the starting structure, and from the starting structure too where the guess goes far. A few collinear magnetic orders are tried wherever a moment survives, and the relaxation keeps the starting symmetry unless such an order lowers it. All this is at 0 K, for perfectly ordered crystals, without zero-point energy, spin–orbit coupling, a Hubbard U or long-range dispersion forces."}, "structure": {"origin_choice": 2, "cell": {"a": 3.778, "c": 9.583}, "sites": [["Ti", "4a", 0, 0.75, 0.125], ["O", "8e", 0, 0.25, 0.0823]], "relaxed_in": "r²SCAN", "starting_structure": "a measured one from the Crystallography Open Database", "before_relaxation": {"space_group": "I4_1/amd", "origin_choice": 2, "cell": {"a": 3.785, "c": 9.52}, "sites": [["Ti", "4a", 0, 0.75, 0.125], ["O", "8e", 0, 0.25, 0.0852]]}}, "values": {"volume_Å3_per_atom": 11.4, "density_g_per_cm3": 3.88, "formation_energy_eV_per_atom": -3.326, "cohesive_energy_eV_per_atom": 6.78, "band_gap_eV": 2.53, "least_direct_gap_eV": 2.86, "magnetic_order": "none"}, "measured": ["Measured at 298 K: a = 3.785 Å and c = 9.520 Å (Rezaee et al., CrystEngComm, 2011; COD 7206075). The relaxed volume is 0.3% larger. In the measured cell, the relaxed fractional coordinates put every atom within 0.03 Å of its measured place."], "notes_on_the_results": {"notes": ["Relaxed TiO₂: space group I4_1/amd, 6 atoms in the primitive cell, 11.40 Å³ per atom, 3.88 g/cm³", "Neighbours: Ti has 6 O (4 at 1.93 and 2 at 1.99 Å) [TiO₆ octahedron, angles 78 to 102°]. O has 3 Ti (2 at 1.93 and 1 at 1.99 Å). The shortest Ti–Ti distance is 3.05 Å.", "Formation energy: −3.326 eV per atom, from ω-Ti (space group P6/mmm, lower in r²SCAN than its usual form) and O₂ molecules.", "Magnetism: no moments survive from a start with parallel spins.", "Band gap (r²SCAN): 2.53 eV, indirect, from a point near k = (0.44, 0.44, 0) to Γ. The least direct gap is 2.86 eV, at a point near k = (0, 0, 0.56). Here k is in the reciprocal axes of the conventional cell."]}, "run_times": {"this_calculation": ["r²SCAN single point, 2 runs (6 atoms): 4 s (147 k-points, spin-polarised) and 6 s (576 k-points) on 4 vCPUs (Intel Xeon).", "r²SCAN relaxation (6 atoms, 147 k-points, 7 steps): 5 s on 4 vCPUs (Intel Xeon).", "r²SCAN single point with band energies, 2 runs (6 atoms, 147 k-points): 4 s (bands at 16 k-points) and 5 s (bands at 100 k-points) on 4 vCPUs (Intel Xeon).", "Together these used 96 vCPU-seconds."]}}